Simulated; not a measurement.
{"subject": "Segregation of O as an interstitial to the Σ7 (321)[-111] symmetric tilt boundary of RuAl (CsCl type)", "series": ["Guests as interstitials at the Σ7 (321)[-111] symmetric tilt boundary of RuAl (CsCl type), in which the guest changes", "O as an interstitial at the grain boundaries of RuAl (CsCl type), in which the boundary changes"], "method": "Plane-wave PAW r²SCAN, at a cutoff of 540 eV, with no spin–orbit coupling, zero-point energy or entropy. The periodic cell has 180 sites and one guest for every 1.00 nm² of the boundary, 9.4 Å from its images. Its size is fixed, and its second boundary, whose atoms are held, is 12.2 Å away. The learned potential PET-MAD proposed forms at the boundary from 66 starts. r²SCAN relaxed 6 of those forms, mostly the likeliest to be lowest. The perfect crystal, in a cell of 128 sites, was searched likewise. Throughout, the perfect crystal included, the guest is an added atom. It may prefer another sort of site, which isn't compared here. A guest beside a vacancy wasn't tried, and a large one may lie lower there. Relaxations ran to 0.015 eV/Å, looser than the program's default, on 4 k-points with a Gaussian smearing of 0.25 eV. Each energy is a single point on 23 k-points, at a smearing of 0.15 eV, with a search for lower electronic states, extrapolated to no smearing. In those the program solves a few k-points and interpolates to the rest, which isn't its default, and the search's trials take a coarser mesh. The other cells' meshes are about as dense. The other methods are such single points on r²SCAN's lowest structures, scaled to their own volume of RuAl: PBEsol (510 eV, lengths × 0.9975) and RPBE (510 eV, lengths × 1.0131). Neighbours are an element's atoms up to 1.25 times as far as its nearest. A segregation energy is a form's energy less that of the guest's lowest form in the perfect crystal, so a negative one means that the boundary binds it. Whether the guest would dissolve or precipitate isn't tested.", "known_errors": "In our tests on 6 cases in conducting compounds, twice the area moved the lowest segregation energy by 0.03 eV on average (3% of the mean size, and at most 0.05 eV), and the change in the work of separation by 0.02 eV on average (2% of the mean size, and at most 0.03 eV). Harder searches on other potentials found a form over 0.05 eV lower, in the bulk or at the boundary, in 1 of 20 random cases, and on the faces in 1 of 20. The wider cells were of NiAl, RuAl and TiN, the searches were in those, ZrN and TaN, and neither had a silicide or an antisite. An added guest in a conducting compound has many forms. ", "lab_check": "Too few measurements could be compared to pass or fail our segregation energies in conducting compounds. Against the only one, a loosely measured free energy in NiAl, r²SCAN bound the guest too strongly, by 438% of the measured size.", "clean_boundary": {"method": "r²SCAN", "crystal": "CsCl type", "sigma": 7, "disorientation_deg": 38.21, "energy_J_m2": 1.542, "excess_volume_A": 0.24, "work_of_separation_J_m2": 3.82, "roomiest_hole_radius_A": 1.94, "roomiest_hole_radius_in_the_bulk_A": 1.67, "repeat_in_coincidence_cells": 1, "found_by": "A search of 764 trials on interatomic potentials, ranked by the learned PET-MAD, varied the grains' slide, the boundary's number of atoms and its repeat, at the crystal's composition. r²SCAN relaxed the lowest candidates, and this is the lowest of those that ended soundly, or the simplest that ties with it."}, "in_the_perfect_crystal": [{"form": "interstitial", "r²SCAN": {"nearest_site_of_the_clean_cell_A": 1.49, "guest_to_neighbours_A": {"Al": [1.81, 1.81], "Ru": [2.15, 2.15, 2.15, 2.15]}, "guest_Voronoi_volume_A3": 8.4, "largest_move_of_the_host_A": 0.32, "guest_Bader_charge_e": -1.45, "guest_Hirshfeld_moment_muB": 0.0}, "PBEsol": {"guest_Hirshfeld_moment_muB": 0.0}, "RPBE": {"guest_Hirshfeld_moment_muB": 0.0}}], "at_the_boundary": [{"form": "interstitial, 0.8 Å from the plane", "such_places_per_nm2": 3.0, "r²SCAN": {"nearest_site_of_the_clean_cell_A": 1.59, "guest_to_neighbours_A": {"Al": [1.8, 1.85], "Ru": [2.14, 2.22, 2.28]}, "guest_Voronoi_volume_A3": 10.5, "largest_move_of_the_host_A": 0.28, "guest_Bader_charge_e": -1.49, "guest_Hirshfeld_moment_muB": 0.0, "segregation_energy_eV": -1.01}, "PBEsol": {"guest_Hirshfeld_moment_muB": 0.0}, "RPBE": {"guest_Hirshfeld_moment_muB": 0.0}}, {"form": "interstitial, 1.0 Å from the plane", "such_places_per_nm2": 3.0, "r²SCAN": {"nearest_site_of_the_clean_cell_A": 1.34, "guest_to_neighbours_A": {"Al": [1.81, 1.85], "Ru": [2.12, 2.23, 2.32]}, "guest_Voronoi_volume_A3": 10.5, "largest_move_of_the_host_A": 0.66, "guest_Bader_charge_e": -1.48, "guest_Hirshfeld_moment_muB": 0.0, "segregation_energy_eV": -0.91}}, {"form": "interstitial, on the plane", "such_places_per_nm2": 3.0, "r²SCAN": {"nearest_site_of_the_clean_cell_A": 1.54, "guest_to_neighbours_A": {"Al": [1.83, 1.91, 2.01], "Ru": [2.13, 2.22, 2.56]}, "guest_Voronoi_volume_A3": 9.3, "largest_move_of_the_host_A": 0.34, "guest_Bader_charge_e": -1.6, "guest_Hirshfeld_moment_muB": 0.0, "segregation_energy_eV": -0.61}}, {"form": "interstitial, 1.3 Å from the plane", "such_places_per_nm2": 3.0, "r²SCAN": {"nearest_site_of_the_clean_cell_A": 1.79, "guest_to_neighbours_A": {"Al": [1.89, 1.9, 1.92], "Ru": [2.17, 2.21]}, "guest_Voronoi_volume_A3": 10.1, "largest_move_of_the_host_A": 0.33, "guest_Bader_charge_e": -1.59, "guest_Hirshfeld_moment_muB": 0.0, "segregation_energy_eV": -0.52}}, {"form": "interstitial, 0.7 Å from the plane", "such_places_per_nm2": 3.0, "r²SCAN": {"nearest_site_of_the_clean_cell_A": 1.52, "guest_to_neighbours_A": {"Al": [1.81], "Ru": [2.07, 2.14, 2.18]}, "guest_Voronoi_volume_A3": 10.7, "largest_move_of_the_host_A": 0.34, "guest_Bader_charge_e": -1.31, "guest_Hirshfeld_moment_muB": 0.0, "segregation_energy_eV": -0.48}}, {"form": "interstitial, 1.3 Å from the plane", "such_places_per_nm2": 3.0, "r²SCAN": {"nearest_site_of_the_clean_cell_A": 1.74, "guest_to_neighbours_A": {"Al": [1.88, 1.96], "Ru": [2.17, 2.2, 2.25, 2.53]}, "guest_Voronoi_volume_A3": 10.2, "largest_move_of_the_host_A": 0.25, "guest_Bader_charge_e": -1.42, "guest_Hirshfeld_moment_muB": 0.0, "segregation_energy_eV": -0.47}}], "lowest_form": {"segregation_energy_eV": {"r²SCAN": -1.01, "PBEsol": -1.02, "RPBE": -1.04}, "agreement": "The methods agree on the sign. In r²SCAN, PBEsol and RPBE the boundary binds the guest. They span 0.03 eV, or 3% of the largest."}, "cohesion": {"method": "The cell is parted at the weakest cut that was found for the clean boundary (others may be as weak) by 13 Å of vacuum, with a dipole correction, and relaxed. The change in the work of separation is the guest's energy on the faces less that in its lowest form at the boundary (Rice and Wang's measure), so a positive one strengthens it and a negative one embrittles it. This is ideal brittle parting, with no plasticity, and it matters only as far as the guest gathers there. r²SCAN relaxed 4 of the potential's forms on the faces.", "lab_check": "Too few measurements could be compared to pass or fail our changes to cohesion in conducting compounds. r²SCAN had the right sign for 0 of 2 guests that mechanical tests find to strengthen NiAl's boundaries, or for 2 of 2 with the guest left where the cut finds it. No other compound was checked.", "doubts": ["Some of these results are doubtful; see the notes after them."], "with_the_guest_in_its_lowest_form_on_or_just_under_either_face": {"form": "added, 0.9 Å beyond the outermost plane of a face that ends in Al and Ru", "r²SCAN": {"guest_to_neighbours_A": {"Al": [1.78], "Ru": [2.02, 2.06]}, "largest_move_of_the_host_A": 0.2, "guest_Bader_charge_e": -1.25, "guest_Hirshfeld_moment_muB": 0.04, "change_in_work_function_eV": 0.14, "segregation_energy_eV": -2.33}, "PBEsol": {"guest_Hirshfeld_moment_muB": 0.0}, "RPBE": {"guest_Hirshfeld_moment_muB": 0.0}, "change_in_work_of_separation_eV_per_guest": {"r²SCAN": -1.32, "PBEsol": -1.46, "RPBE": -1.5}, "at_this_coverage": {"r²SCAN": {"J_m2": -0.21, "percent_of_the_clean_work": -5.5}}, "agreement": "The methods agree on the sign. In r²SCAN, PBEsol and RPBE it lowers the work of separation of the boundary. They span 0.18 eV, or 12% of the largest."}, "with_the_guest_left_where_that_cut_finds_it": {"form": "added, 0.7 Å beyond the outermost plane of a face that ends in Al and Ru", "r²SCAN": {"guest_to_neighbours_A": {"Al": [1.76], "Ru": [1.99, 2.15]}, "largest_move_of_the_host_A": 0.21, "guest_Bader_charge_e": -1.26, "guest_Hirshfeld_moment_muB": 0.05, "change_in_work_function_eV": 0.08, "segregation_energy_eV": -2.12}, "PBEsol": {"guest_Hirshfeld_moment_muB": 0.0}, "RPBE": {"guest_Hirshfeld_moment_muB": 0.0}, "change_in_work_of_separation_eV_per_guest": {"r²SCAN": -1.11, "PBEsol": -1.21, "RPBE": -1.29}, "at_this_coverage": {"r²SCAN": {"J_m2": -0.18, "percent_of_the_clean_work": -4.7}}, "agreement": "The methods agree on the sign. In r²SCAN, PBEsol and RPBE it lowers the work of this parting, which isn't the easiest. They span 0.18 eV, or 14% of the largest."}, "notes_on_the_results": {"doubts": ["In r²SCAN, on the faces, the cell without the guest is magnetic, which may be an artefact."]}}, "structure": {"about": "The lowest form at the boundary, relaxed in r²SCAN, in Å, from the guest outwards. The boundary is normal to z.", "cell": [[8.611, -6.444, 0.0], [6.889, 6.444, 0.0], [0.0, 0.0, 24.395]], "atoms": "O 0.00 0.00 0.00; Al -0.94 -1.43 0.56; Al 0.96 0.76 -1.38; Ru 0.12 0.50 2.07; Ru 1.75 -1.30 0.43; Ru -1.74 0.77 -1.25; Al -0.78 -1.50 -2.39; Al -1.00 2.77 1.38; Ru 0.06 3.14 -0.86; Ru 1.84 -1.48 -2.26; Al -2.52 0.47 2.04; Al 2.71 0.50 1.96; Ru 1.58 2.75 1.27; Al 0.84 -1.88 2.85; Al 0.91 -3.29 -0.88; Ru -3.41 -1.26 0.35; Ru 3.46 0.74 -0.99; Ru -1.73 -1.83 2.85; Ru 0.08 0.34 -3.80; Ru -1.70 -3.31 -0.89; Ru -0.12 -3.75 1.27; Al -2.51 3.13 -0.89; Al -0.92 2.60 -3.13; Al 2.66 3.14 -0.89; Ru -3.37 -1.43 -2.27; Ru 1.70 2.62 -3.07; Al 0.83 2.33 3.71; Al -4.28 0.76 -1.14; Al -0.86 0.01 4.42; Al 4.32 -1.29 0.48; Al -2.48 0.35 -3.80; Al 2.42 -3.69 1.36; Al 2.69 0.35 -3.78; Ru -3.55 2.73 1.27; Ru -1.75 2.29 3.67; Ru 1.73 0.01 4.37; Al -2.73 -3.66 1.34; Ru 3.43 -1.83 2.80; Ru 3.46 -3.29 -0.83; Ru -0.02 -3.88 -3.05; Al 0.89 -2.00 -4.63; Al 4.39 -1.45 -2.30; Ru -3.48 2.58 -3.04; Ru -1.69 -1.99 -4.66; Ru -1.68 5.12 0.39; Ru 0.00 4.62 2.82; Ru -5.09 0.52 1.91; Al -4.32 -1.82 2.81; Ru 3.41 2.30 3.65; Al 2.54 -3.86 -3.11; Al 0.93 5.01 -2.29; Ru -3.45 0.01 4.40; Al -0.91 -4.14 3.69; Ru 5.26 0.51 1.90; Ru -0.02 -2.30 5.22; Ru -1.63 5.02 -2.22; Ru 1.68 -4.16 3.66; Al 4.25 2.60 -3.14; Al 0.87 2.16 -5.47; Al -2.60 4.61 2.82; Ru -1.71 2.15 -5.46; Ru 3.48 -1.98 -4.63; Al 4.33 0.02 4.36; Al -4.35 2.31 3.68; Al -6.02 -1.28 0.48; Al 6.05 0.74 -1.05; Al 2.57 -2.29 5.21; Al -0.80 -0.14 -6.19; Al -2.61 -2.29 5.22; Ru -5.07 0.33 -3.76; Ru -0.05 1.86 6.07; Al 0.95 -5.98 1.97; Ru 0.03 4.46 -4.62; Ru 1.78 -0.14 -6.18; Ru 5.27 0.34 -3.74; Al -4.28 -1.99 -4.65; Al -0.88 4.16 5.21; Al 2.52 1.85 6.04; Ru 3.46 2.14 -5.46; Al 0.86 -0.44 6.76; Al -2.64 1.85 6.05; Ru 1.71 4.16 5.21; Al -2.56 4.44 -4.62; Ru -6.87 0.75 -0.98; Al -0.85 -4.29 -5.46; Ru -1.73 -0.43 6.78; Ru -3.39 -0.14 -6.18; Ru 1.74 -4.30 -5.45; Al 0.98 -6.10 -3.78; Al -4.30 2.16 -5.45; Ru 0.03 -2.45 -7.01; Al -6.01 0.02 4.36; Al 4.38 -0.14 -6.16; Ru 3.44 -0.43 6.77; Al 0.80 -4.60 6.05; Ru 5.15 -2.29 5.20; Al -2.56 -2.45 -7.03; Al 2.61 -2.45 -7.01; Ru 0.01 1.69 -7.85; Al -4.31 -0.44 6.77; Al -0.83 4.00 -7.01; Al -0.89 -2.73 7.59; Ru 5.12 1.84 6.05; Ru 6.89 0.01 4.37; Ru -5.22 1.85 6.05; Ru 1.69 -2.75 7.59; Ru 1.75 4.00 -7.02; Al 2.57 1.68 -7.87; Al -2.60 1.68 -7.87; Al 0.84 3.72 7.59; Al -5.96 -0.14 -6.17; Al 0.93 -0.60 -8.54; Al -0.98 1.37 8.45; Ru -1.76 3.70 7.59; Ru 1.62 1.38 8.46; Ru -1.66 -0.59 -8.57; Ru -3.41 4.00 -7.01; Ru -3.48 -2.75 7.59; Al 6.03 -0.44 6.76; Al 4.28 -2.73 7.59; Ru 0.03 -0.87 9.17; Al 0.85 -4.76 -7.86; Ru 3.51 -0.59 -8.56; Ru -3.55 1.38 8.47; Ru 6.94 -0.14 -6.17; Al -2.54 -0.88 9.10; Al 2.63 -0.88 9.09; Al 4.19 1.37 8.45; Ru -5.16 1.69 -7.84; Ru 5.17 1.69 -7.85; Al -4.23 -0.60 -8.54; Ru -6.90 -0.43 6.77; Ru -0.11 -5.06 8.46; Al -0.83 -2.92 -9.39; Ru 1.74 -2.91 -9.40; Al 0.89 3.53 -9.39; Ru -1.71 3.53 -9.40; Al -0.93 1.23 -10.26; Ru -3.43 -2.91 -9.40; Al 0.77 -3.26 9.91; Ru -0.12 3.17 9.97; Al 6.10 -0.60 -8.53; Ru 1.65 1.19 -10.31; Al -6.15 1.37 8.45; Ru -5.14 -0.87 9.17; Ru 5.20 -0.87 9.17; Ru -1.84 -3.28 9.97; Al -0.81 5.57 9.09; Al 2.50 3.18 9.91; Al -2.67 3.18 9.91; Al 4.33 -2.92 -9.39; Ru -3.51 1.19 -10.31; Ru -6.82 -0.59 -8.56; Ru 0.15 -1.06 -10.94; Ru 3.33 -3.28 9.97; Al 0.84 1.02 11.07; Al -2.40 -1.06 -10.84; Al 4.24 1.22 -10.26; Al 2.76 -1.06 -10.83; Ru -1.74 0.99 11.20; Al -0.96 -1.41 11.31; Ru 1.65 -1.37 11.37; Ru -0.07 -5.25 -10.31; Ru 3.42 0.99 11.20; Al -4.33 1.02 11.07; Ru -3.51 -1.37 11.37; Al -6.09 1.23 -10.26; Ru -5.02 -1.06 -10.94; Al -0.68 5.38 -10.83; Al 4.20 -1.41 11.31; Ru -0.02 3.03 -11.81; Ru 5.31 -1.06 -10.94; Al 0.87 -3.46 -11.72; Al -2.57 2.99 -11.72; Al 2.60 2.99 -11.72; Al 0.76 5.03 11.31; Ru -1.74 -3.42 -11.81; Ru 1.70 -5.46 11.20; Ru -1.79 5.08 11.37; Al 6.00 1.02 11.07; Ru 3.43 -3.42 -11.81"}, "run_times": ["relaxations with the learned potential PET-MAD, which propose the guest's sites, 3 runs (128 to 180 atoms): 149 to 528 s each on 16 vCPUs (AMD EPYC).", "r²SCAN relaxation, 5 runs (128 to 180 atoms): 155 to 561 s each on 8 vCPUs (AMD EPYC, Intel Xeon).", "r²SCAN single point, with a search for lower electronic states, in the DFT code (128 atoms): 33 s on one H100.", "r²SCAN single point, with a search for lower electronic states, in the DFT code, 5 runs (129 to 181 atoms): 36 to 60 s each on one H200.", "PBEsol stresses of the perfect crystal, for its lattice, in the DFT code (2 atoms): 5 s on 16 vCPUs (AMD EPYC).", "PBEsol single point, with a search for lower electronic states, in the DFT code, 7 runs (128 to 181 atoms): 21 to 38 s each on one H200.", "RPBE stresses of the perfect crystal, for its lattice, in the DFT code (2 atoms): 5 s on 16 vCPUs (AMD EPYC).", "RPBE single point, with a search for lower electronic states, in the DFT code, 7 runs (128 to 181 atoms): 22 to 70 s each on one H200.", "r²SCAN relaxation, 6 runs (181 atoms): 275 to 374 s each on 16 vCPUs (AMD EPYC, Intel Xeon).", "r²SCAN single point, with a search for lower electronic states, in the DFT code, 7 runs (180 to 181 atoms): 1,188 to 1,911 s each on 16 vCPUs (AMD EPYC, Intel Xeon).", "r²SCAN relaxation, 6 runs (180 to 181 atoms): 28 to 40 s each on one H200."]}